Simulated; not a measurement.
{"formula": "Hf3ZrBN3", "space_group": "Pm-3m", "property": "Bader charges", "method": {"name": "r²SCAN, with Bader's analysis of the density", "program": "our DFT code", "known_error": "In our tests on over 100 crystals, our DFT code's and VASP's mean charges of an element differed by 0.01 e in the median, and by about 0.3 e at most, in perchlorates, where our DFT code's match a calculation with all the electrons."}, "notes": ["A Bader charge is not an oxidation state: in a salt it's usually smaller, and in an alloy it also counts how the atoms share the space.", "Our own script averages the atoms' charges, and gives any maximum of the density on a bond between two like atoms of a non-metal or metalloid to those atoms.", "Electrons between the atoms, as in an electride, count as an atom's unless the density has a maximum there.", "The values leave out spin–orbit coupling."], "structure": {"cell": {"a": 4.608}, "sites": [["Hf", "3c", 0, 0.5, 0.5], ["Zr", "1a", 0, 0, 0], ["B", "1b", 0.5, 0.5, 0.5], ["N", "3d", 0.5, 0, 0]], "relaxed_in": "r²SCAN", "starting_structure": "a calculated one, made by putting other elements into a structure from the Materials Project or the Crystallography Open Database and relaxing it with the learned potential PET-OMat"}, "values": {"mean_charges_e": {"Hf": 1.94, "Zr": 2.06, "B": -2.01, "N": -1.95}, "mean_basin_volumes_Å3": {"Hf": 11.5, "Zr": 11.4, "B": 14.2, "N": 12.6}}, "ground_state": {"method": "r²SCAN", "program": "our DFT code", "energy_above_hull_meV_per_atom": 8, "magnetic_order": "none"}, "run_times": {"this_property": ["Our DFT code, r²SCAN single point with Bader charges (8 atoms, 11×11×11 k-mesh): 14 s on 4 vCPUs (AMD EPYC)."]}}